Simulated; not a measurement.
{"title": "First ligand exchange, on hydroxylated monoclinic HfO₂(-111), with 2.3 terminal OH and 2.3 bridging OH per nm²: VCl₄ binds at O–H and loses Cl as HCl", "sort": "first ligand exchange", "process": "Steps of this sort occur in a precursor's half-cycle of atomic layer deposition. These molecules and this surface are one of many combinations that were calculated for comparison, and need not be a working process.", "equation": "O–H* + VCl₄ → O–VCl₃* + HCl", "notation": "A star marks what is bound to the surface.", "surface": "hydroxylated monoclinic HfO₂(-111), with 2.3 terminal OH and 2.3 bridging OH per nm²", "molecules": ["VCl₄, vanadium tetrachloride", "HCl, hydrogen chloride"], "series": [{"series": "on several surfaces: VCl₄ binds at X–H and loses Cl as HCl", "what_changes": "the surface", "here": "hydroxylated monoclinic HfO₂(-111), with 2.3 terminal OH and 2.3 bridging OH per nm²"}, {"series": "on hydroxylated monoclinic HfO₂(-111), with 2.3 terminal OH and 2.3 bridging OH per nm²: MCl₄ binds at O–H and loses Cl as HCl", "what_changes": "the central atom M", "here": "V"}, {"series": "on hydroxylated monoclinic HfO₂(-111), with 2.3 terminal OH and 2.3 bridging OH per nm²: VL₄ binds at O–H and loses L as HL", "what_changes": "the ligand L", "here": "Cl"}, {"series": "on hydroxylated monoclinic HfO₂(-111), with 2.3 terminal OH and 2.3 bridging OH per nm²: a precursor of V binds at O–H and loses Cl as HCl", "what_changes": "the rest of the precursor", "here": "VCl₄"}], "method": {"slab": "The slab was cut from the bulk crystal, with 3 trilayers, of which the lowest is held. Water was split on it, at places that were sought with the learned potential PET-MAD and ranked in r²SCAN+rVV10. Its back has the same ending, which is held too. The cell has r²SCAN+rVV10's own lattice constants. A terminal OH can lean over to bridge two Hf at almost no change of energy, so an adsorbate can move it. On the like face of ZrO₂ every OH is bridging. For this record DFT relaxed all but the 45 held atoms of the slab's 126 (Hf₃₆H₁₂O₇₈), in a periodic cell of 11.87 by 12.09 Å at 114° (1.31 nm²) that is 27.5 Å high.", "dft": "Plane-wave PAW DFT in our DFT code, with a cutoff of 540 eV (around which the plane waves fade out), the Γ point alone, Gaussian smearing of 0.01 eV and a dipole correction. Each gas is one molecule in a box, at the same cutoff. Structures were converged on r²SCAN+rVV10's own forces, to 0.03 eV/Å unless a doubt says otherwise, by our optimiser, in which a learned potential only chooses the next point. Each energy is then a single point with a search for lower electronic states, magnetic ones included. The values in HSE06-D3(BJ), rev-vdW-DF2 and RPBE are such single points on r²SCAN+rVV10's structures, and not those methods' own minima or saddles. RPBE has no dispersion term, so can put a state that dispersion binds, as it does a large adsorbed molecule, far too high.", "search": "Paths were searched with the potential PET-MAD (PET-MAD-S 1.6, learned from r²SCAN without spin), with D3(BJ) added. From 26 choices of reacting atoms it relaxed 194 poses with the bonds half made, tried to climb from 35 of them to saddles, and drove the bonds from 20 other starts, and found 6 paths, repeats included. The choices were of these sorts: at an OH bonded to one Hf, with that group's own hydrogen; at an OH bonded to two Hf, with that group's own hydrogen; at an OH bonded to two Hf, with the proton of a neighbour, an OH bonded to one Hf; at an OH bonded to one Hf, with the proton of a neighbour, an OH bonded to two Hf; at an O atom bonded to three Hf, with the proton of a neighbour, an OH bonded to two Hf; at an O atom bonded to three Hf, with the proton of a neighbour, an OH bonded to one Hf; at an OH bonded to one Hf, with that group's own hydrogen, from a start that also touches an O atom bonded to three Hf; at an OH bonded to two Hf, with that group's own hydrogen, from a start that also touches an OH bonded to one Hf; and 2 more. A second learned potential made 162 further searches for saddles and relaxed 200 poses of the adsorbed gas. 3 of the lowest paths were then tried in DFT. The record gives one that runs downhill from the gas if there is one, and otherwise the lowest, preferring those without side reactions. A lower path, or another reaction altogether, may exist. Any barrier between the gas and the path's start wasn't searched for in DFT.", "zero_point_terms": "They are harmonic, from the vibrations of 12 atoms at and around the reacting bonds, with all the others held. Each is for r²SCAN+rVV10's own states, and needn't suit a method whose value is between others.", "warnings": "The optimiser's points go through the program's interface for dynamics, which can warn of a trajectory's energy whenever the search jumps to an unrelated structure. A real change of electronic state at a given structure shows against its single point, and is then listed as a doubt."}, "known_errors": ["This sort of step missed our check against measurements. Against 4 measured apparent activation energies, of silanes with silica's OH and of water with Al–CH₃, with zero-point terms added, r²SCAN+rVV10 was off by 0.27 eV on average (31% of their mean size), and too low in 2. On the same structures the error was 0.26 eV (30%) in HSE06-D3(BJ), 0.28 eV (33%) in rev-vdW-DF2, 0.48 eV (56%) in RPBE. Of 5 differences over 0.3 eV between those cases, r²SCAN+rVV10 had the right sign in 3, and was off by 0.45 eV (55%) on average. One reference was measured in supercritical CO₂, and one is our slope through two measured rates. No barrier of a metal precursor, or on a nitride, was checked. As a rough test of energies, one molecule's ligand exchanges in r²SCAN+rVV10 released this share of a whole cycle's measured heat, which includes the film's condensation: 72% for Al₂O₃.", "In 97 random steps of this kind, searched with one potential, a second search with twice the tries found a path more than 0.1 eV lower, or one with no barrier, in 16, where barriers averaged 0.9 eV. Three slower ones hadn't ended, and neither search can find a mechanism that wasn't among its routes.", "On our structures, mostly of non-metals, VASP's single points repeated 133 of r²SCAN+rVV10's barriers to 0.008 eV on average (1% of their mean size), and 159 reaction energies to 0.012 eV (1%). A finer k-mesh moved such values by under 0.01 eV on average (under 1%), and by 0.17 eV at most.", "Energies are electronic ones, extrapolated to no smearing, with no zero-point, thermal or entropy terms and no spin–orbit coupling. They hold for this slab and coverage, and the slab's size wasn't varied for this case."], "doubts": ["Some of these results are doubtful; see the notes after them."], "reacting_bonds": {"site_and_mechanism": "at an OH bonded to two Hf, with the proton of a neighbour, an OH bonded to one Hf", "bonds_to_form": ["H124–Cl129", "V127–O115"], "bonds_to_break": ["O121–H124"], "bonds_free_to_break_or_stay": ["V127–Cl129"]}, "outcome": "No saddle was found. The path rose to a shallow minimum 1.58 eV above its start. So as far as it was followed, the step needs only the rise to the products apart. The rest of the way to the gas wasn't calculated.", "values": [{"quantity": "rise with no saddle", "definition": "The energy of the products apart less that of the path's start. r²SCAN+rVV10 found no saddle on the way. The other methods didn't test for one.", "eV": {"r²SCAN+rVV10": 2.17, "HSE06-D3(BJ)": 2.25, "rev-vdW-DF2": 1.75, "RPBE": 0.56}, "agreement": "The slab's 3 methods with dispersion span 0.50 eV, or 23% of r²SCAN+rVV10's value.", "zero_point_term_to_add_eV": {"r²SCAN+rVV10": -0.17}}, {"quantity": "largest rise", "definition": "Each method's own largest rise from one state to a later one, between the reactants and the products, among the states that it calculated. In r²SCAN+rVV10 it's from the path's start to the products apart.", "eV": {"r²SCAN+rVV10": 2.17, "HSE06-D3(BJ)": 2.25, "rev-vdW-DF2": 1.75, "RPBE": 0.62}, "agreement": "The slab's 3 methods with dispersion span 0.50 eV, or 23% of r²SCAN+rVV10's value.", "zero_point_term_to_add_eV": {"r²SCAN+rVV10": -0.17}}, {"quantity": "reaction energy", "definition": "The energy of the products apart less that of the reactants apart. It's negative where the step releases energy. The surface after was relaxed from this path's end, and may not be in its lowest form.", "eV": {"r²SCAN+rVV10": -0.68, "HSE06-D3(BJ)": -0.91, "rev-vdW-DF2": -0.51, "RPBE": 0.17}, "agreement": "The slab's 3 methods with dispersion agree on the sign, and span 0.40 eV, or 59% of r²SCAN+rVV10's value. RPBE, without dispersion, has the opposite sign to r²SCAN+rVV10.", "zero_point_term_to_add_eV": {"r²SCAN+rVV10": -0.11}}, {"quantity": "reaction energy to the lowest product found", "definition": "The same equation's energy, to the lowest product of a separate search over sites and conformers, which a learned potential proposed and DFT relaxed. No path to that product was calculated. This case's series take this value. Its route or site, before it relaxed: at an OH bonded to one Hf, with the proton of a neighbour, an OH bonded to two Hf. In it O115 is bonded to H124, Hf108 and Hf92; O121 is bonded to V127 and Hf97; H124 is bonded to O115; V127 is bonded to O121, O109, Cl131, Cl130 and Cl129.", "eV": {"r²SCAN+rVV10": -2.05, "HSE06-D3(BJ)": -2.34, "rev-vdW-DF2": -1.66, "RPBE": -0.62}, "agreement": "The slab's 3 methods with dispersion agree on the sign, and span 0.68 eV, or 33% of r²SCAN+rVV10's value. RPBE, without dispersion, has the same sign as r²SCAN+rVV10."}, {"quantity": "reaction energy before anything leaves", "definition": "The energy of the path's end less that of the reactants apart.", "eV": {"r²SCAN+rVV10": -1.27, "HSE06-D3(BJ)": -1.5, "rev-vdW-DF2": -0.99, "RPBE": 0.23}, "agreement": "The slab's 3 methods with dispersion agree on the sign, and span 0.51 eV, or 40% of r²SCAN+rVV10's value. RPBE, without dispersion, has the opposite sign to r²SCAN+rVV10.", "zero_point_term_to_add_eV": {"r²SCAN+rVV10": -0.06}}, {"quantity": "desorption energy of what leaves", "definition": "The energy of the products apart less that of the path's end. It includes the surface's relaxation afterwards, and no barrier to it was searched for.", "eV": {"r²SCAN+rVV10": 0.59, "HSE06-D3(BJ)": 0.59, "rev-vdW-DF2": 0.48, "RPBE": -0.06}, "agreement": "The slab's 3 methods with dispersion agree on the sign, and span 0.11 eV, or 19% of r²SCAN+rVV10's value. RPBE, without dispersion, has the opposite sign to r²SCAN+rVV10.", "zero_point_term_to_add_eV": {"r²SCAN+rVV10": -0.05}}], "states": {"about": "All of these are r²SCAN+rVV10's, unless a key names another method. An atom's number is its place in the cell, and a bonded neighbour is any atom within about 1.3 times the sum of the covalent radii, which at a saddle can be a mere contact. Energies count from the surface before the step, with any arriving gas far away. Stiff vibrations are the harmonic ones above 1300 cm⁻¹, of the atoms around the reacting bonds alone. Atoms' moments are Hirshfeld's. A slab's gap and edges are those of the whole thin slab at its k-points, surface states and underside included, so they aren't the material's own. Where a molecule has no bound empty level, its LUMO is a state of its box. The dipole is the whole cell's, and is positive where its positive end is on top.", "in_order": [{"state": "the surface before the step", "is": "a minimum", "lengths_Å": {"O121–H124": 0.96}, "stiff_vibrations_per_cm": [3170, 3842], "bonded_neighbours_Å": {"O115": "H118 0.99, Hf108 2.12, Hf92 2.17", "O121": "H124 0.96, Hf97 2.03", "H124": "O121 0.96"}, "bader_charges_e": {"O115": -1.32, "O121": -1.25, "H124": 0.57}, "gap_eV": {"r²SCAN+rVV10": 4.86, "HSE06-D3(BJ)": 5.98}, "band_edges_from_the_vacuum_eV": {"r²SCAN+rVV10": {"highest_filled": -7.01, "lowest_empty": -2.15}, "HSE06-D3(BJ)": {"highest_filled": -7.74, "lowest_empty": -1.76}}, "dipole_e_Å": 0.01}, {"state": "the arriving gas", "is": "a molecule of VCl₄", "lengths_Å": {"V127–Cl129": 2.13}, "bonded_neighbours_Å": {"V127": "Cl130 2.13, Cl129 2.13, Cl131 2.13, Cl128 2.13", "Cl129": "V127 2.13"}, "bader_charges_e": {"V127": 1.85, "Cl129": -0.46}, "moments_muB": {"molecule": 1.0, "V127": 0.94}, "homo_lumo_gap_eV": {"r²SCAN+rVV10": 0.64, "HSE06-D3(BJ)": 2.49}}, {"state": "the path's start", "is": "a minimum", "energy_eV": -2.86, "lengths_Å": {"H124–Cl129": 2.14, "V127–O115": 1.81, "O121–H124": 0.99, "V127–Cl129": 5.4}, "stiff_vibrations_per_cm": [1635, 3256, 3626], "bonded_neighbours_Å": {"O115": "V127 1.81, Hf92 2.10, Hf108 2.19", "O121": "H118 0.97, H124 0.99, Hf97 2.24", "H124": "O121 0.99", "V127": "O115 1.81, O104 2.00, O110 2.05, Cl130 2.18, Cl131 2.36, Cl128 2.43", "Cl129": "Hf100 2.49"}, "bader_charges_e": {"O115": -1.19, "O121": -1.25, "H124": 0.63, "V127": 2.03, "Cl129": -0.7, "sum over the atoms from the gas": -0.42}, "moments_muB": {"cell": 1.0, "V127": 0.96}, "gap_eV": {"r²SCAN+rVV10": 1.0, "HSE06-D3(BJ)": 2.69}, "dipole_e_Å": -0.62, "other_bonds_since_the_reactants": "Hf100–Cl129, Hf102–Cl131, O104–V127, Hf108–Cl128, O110–V127 and H118–O121 formed, and O115–H118 parted"}, {"state": "the path's end", "is": "a minimum", "energy_eV": -1.27, "lengths_Å": {"H124–Cl129": 1.3, "V127–O115": 1.67, "O121–H124": 2.28, "V127–Cl129": 4.47}, "stiff_vibrations_per_cm": [2687, 3771], "bonded_neighbours_Å": {"O115": "V127 1.67, Hf92 2.23, Hf108 2.35", "O121": "H118 0.96, Hf97 2.23, Hf107 2.30", "H124": "Cl129 1.30", "V127": "O115 1.67, Cl131 2.15, Cl130 2.17, Cl128 2.24", "Cl129": "H124 1.30, Hf100 2.89"}, "bader_charges_e": {"O115": -1.08, "O121": -1.28, "H124": 0.37, "V127": 1.93, "Cl129": -0.35}, "moments_muB": {"cell": 1.0, "V127": 0.93}, "gap_eV": {"r²SCAN+rVV10": 1.02, "HSE06-D3(BJ)": 2.92}, "dipole_e_Å": -0.07, "other_bonds_since_the_reactants": "Hf100–Cl129, Hf107–O121, Hf108–Cl128 and H118–O121 formed, and O115–H118 parted"}, {"state": "the surface after the step", "is": "a minimum", "lengths_Å": {"V127–O115": 1.67}, "stiff_vibrations_per_cm": [3784], "bonded_neighbours_Å": {"O115": "V127 1.67, Hf92 2.19, Hf108 2.33", "O121": "H118 0.96, Hf97 2.19, Hf107 2.27", "V127": "O115 1.67, Cl131 2.15, Cl130 2.16, Cl128 2.23"}, "bader_charges_e": {"O115": -1.09, "O121": -1.26, "V127": 1.94}, "moments_muB": {"cell": 1.0, "V127": 0.92}, "gap_eV": {"r²SCAN+rVV10": 0.94, "HSE06-D3(BJ)": 2.85}, "band_edges_from_the_vacuum_eV": {"r²SCAN+rVV10": {"highest_filled": -6.25, "lowest_empty": -5.32}, "HSE06-D3(BJ)": {"highest_filled": -7.61, "lowest_empty": -4.76}}, "dipole_e_Å": -0.09, "other_bonds_since_the_reactants": "Hf107–O121, Hf108–Cl128 and H118–O121 formed, and O115–H118 parted"}, {"state": "the leaving gas", "is": "a molecule of HCl", "lengths_Å": {"H124–Cl129": 1.28}, "stiff_vibrations_per_cm": [2973], "bonded_neighbours_Å": {"H124": "Cl129 1.28", "Cl129": "H124 1.28"}, "bader_charges_e": {"H124": 0.29, "Cl129": -0.29}, "homo_lumo_gap_eV": {"r²SCAN+rVV10": 7.77, "HSE06-D3(BJ)": 8.29}}]}, "structures": {"about": "Positions in Å of the reacting groups and the atoms that hold them, with the vacuum along +z. The slab is periodic in its plane, so two bonded atoms may be printed a cell apart. The minima and saddles are r²SCAN+rVV10's.", "the path's start": "Hf92 7.78 5.37 14.42; Hf97 8.28 9.32 14.69; Hf100 10.74 6.90 15.01; Hf102 4.42 3.11 14.90; O104 6.53 3.83 15.32; Hf107 11.26 10.82 15.02; Hf108 4.99 7.25 15.10; O110 4.34 5.17 15.45; O115 6.74 6.29 16.01; H118 7.50 7.92 16.94; O121 8.17 8.61 16.81; H124 9.02 8.24 17.17; V127 5.83 4.95 16.82; Cl128 4.63 6.88 17.70; Cl129 10.77 7.04 17.50; Cl130 7.23 4.53 18.44; Cl131 4.46 3.19 17.59", "the path's end": "Hf92 7.79 5.31 14.44; Hf97 8.34 9.37 14.74; Hf100 10.77 6.82 14.83; Hf102 4.50 3.23 14.79; O104 6.52 3.78 14.98; Hf107 11.16 10.85 15.15; Hf108 4.95 7.19 15.10; O110 4.10 5.26 15.37; O115 6.80 6.26 16.20; H118 8.93 11.03 16.97; O121 9.36 10.32 16.48; H124 10.42 8.52 17.39; V127 6.63 6.39 17.86; Cl128 4.53 7.16 17.86; Cl129 10.99 7.38 17.66; Cl130 7.69 8.06 18.75; Cl131 6.74 4.58 19.02"}, "notes_on_the_results": {"doubts": ["The path's start is a minimum at -2.86 eV in r²SCAN+rVV10, in which V127–Cl129 parted already. No saddle was located for that, and the path covers only the way on from there.", "By the path's start, O115–H118 parted too. The equation doesn't show that, and the energies include it.", "This path's product lies 1.4 eV above the lowest that was found in r²SCAN+rVV10, so the rise to it is this path's alone, and the step's may be far lower."]}, "run_times": ["search for the step's paths with the learned potential PET-MAD and D3(BJ) (131 atoms): 6,453 s on 16 vCPUs (AMD EPYC).", "first guesses at the step's saddles with the learned potential PET-MAD and D3(BJ) (131 atoms): 381 s on 16 vCPUs (Intel Xeon).", "searches for saddles and their ends with a learned potential, and not DFT, 3 runs (131 atoms): 33 to 448 s each on one shared H100.", "turning groups about their bonds, with no energies: 3 s on 4 vCPUs (Intel Xeon).", "relaxations with a learned potential, and not DFT, 2 runs (129 to 131 atoms): 30 to 60 s each on one shared H100.", "checks of the proposed structures with the learned potential PET-MAD and D3(BJ), 2 runs (131 atoms): 79 to 843 s each on 8 vCPUs (Intel Xeon).", "r²SCAN+rVV10 relaxation in our DFT code, with the learned potential PET-MAD choosing the steps, 9 runs (126 to 131 atoms): 44 to 799 s each on 16 vCPUs (AMD EPYC, Intel Xeon).", "r²SCAN+rVV10 single point in our DFT code, with a search for lower electronic states, 11 runs (126 to 131 atoms): 99 to 595 s each on 16 vCPUs (AMD EPYC, AMD EPYC 9755, Intel Xeon).", "r²SCAN+rVV10 relaxation of a molecule in our DFT code, with the learned potential PET-MAD choosing the steps, 2 runs (2 to 5 atoms): 13 to 296 s each on 8 vCPUs (Intel Xeon).", "r²SCAN+rVV10 single point of a molecule in our DFT code, with a search for lower electronic states, 2 runs (2 to 5 atoms): 28 to 210 s each on 8 vCPUs (AMD EPYC 9755, Intel Xeon).", "r²SCAN+rVV10 search for saddles and their ends in our DFT code, with the learned potential PET-MAD choosing the steps (131 atoms): 8,090 s on 16 vCPUs (AMD EPYC).", "search for the lowest product with the learned potential PET-MAD and D3(BJ) (131 atoms): 487 s on 16 vCPUs (AMD EPYC).", "rev-vdW-DF2 single point in our DFT code, with a search for lower electronic states, 2 runs (126 to 129 atoms): 54 to 110 s each on 16 vCPUs (AMD EPYC).", "RPBE single point in our DFT code, with a search for lower electronic states, 2 runs (126 to 129 atoms): 48 to 506 s each on 16 vCPUs (AMD EPYC, Intel Xeon).", "HSE06-D3(BJ) single point in our DFT code, with a search for lower electronic states (129 atoms): 28 s on one H100.", "ωB97M-V single point in our DFT code, with a search for lower electronic states (129 atoms): 65 s on one H100.", "rev-vdW-DF2 single point of a molecule in our DFT code, with a search for lower electronic states, 2 runs (2 to 5 atoms): 16 to 68 s each on 8 vCPUs (AMD EPYC, AMD EPYC 9755).", "RPBE single point of a molecule in our DFT code, with a search for lower electronic states, 2 runs (2 to 5 atoms): 7 to 36 s each on 8 vCPUs (AMD EPYC, AMD EPYC 9755).", "HSE06-D3(BJ) single point of a molecule in our DFT code, with a search for lower electronic states (5 atoms): 129 s on 16 vCPUs (Intel Xeon).", "HSE06-D3(BJ) single point of a molecule in our DFT code, with a search for lower electronic states (2 atoms): 11 s on 8 vCPUs (AMD EPYC 9755).", "HSE06-D3(BJ) single point in our DFT code, with a search for lower electronic states (126 atoms): 24 s on one H200.", "rev-vdW-DF2 single points on 3 structures in our DFT code, with a search for lower electronic states (131 atoms): 1,007 s on 16 vCPUs (Intel Xeon).", "RPBE single points on 3 structures in our DFT code, with a search for lower electronic states (131 atoms): 940 s on 16 vCPUs (Intel Xeon).", "HSE06-D3(BJ) single points on 3 structures in our DFT code, with a search for lower electronic states (131 atoms): 116 s on one H100.", "r²SCAN+rVV10 force constants by finite differences in our DFT code, 4 runs (126 to 131 atoms): 693 to 3,540 s each on 16 vCPUs (AMD EPYC, Intel Xeon).", "r²SCAN+rVV10 force constants by finite differences in our DFT code, 2 runs (2 to 5 atoms): 31 to 629 s each on 8 vCPUs (AMD EPYC 9755, Intel Xeon)."]}